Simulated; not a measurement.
{"formula": "Sn3GeTe4", "space_group": "P4/mmm", "property": "optical response and colour of a metal", "method": {"name": "r²SCAN+rVV10", "program": "dft", "known_error": "In our tests on 21 metals, its reflectance near 633 nm missed the measured one by 4 percentage points in the median, but by 19 to 28 in copper, TiN and AuAl₂, and in an earlier test by 38 in VN."}, "notes": ["The spectrum is that of independent particles, without local fields or spin–orbit coupling. The free electrons' damping isn't calculated, but taken as 0.1 eV. The transitions between bands are smeared by 0.1 eV, and their lifetimes, which would smooth peaks and dips, are left out.", "A reflectance is a flat surface's at normal incidence, and the colour is that of its mirror reflection in daylight. They and ε are means over polarisations. The film is free-standing and has that mean ε, and the sunlight is AM1.5G. The sphere is far smaller than the wavelength, and a value for a range is a mean over photon energy. The dip is the lowest clear local minimum from 390 to 750 nm, and its place is only rough."], "caution": "Some of these results are doubtful; see the notes after them.", "structure": {"cell": {"a": 4.416, "c": 12.463}, "sites": [["Sn", "1a", 0, 0, 0], ["Sn", "2h", 0.5, 0.5, 0.2531], ["Ge", "1b", 0, 0, 0.5], ["Te", "1c", 0.5, 0.5, 0], ["Te", "1d", 0.5, 0.5, 0.5], ["Te", "2g", 0, 0, 0.2581]], "relaxed_in": "r²SCAN+rVV10", "starting_structure": "a calculated one from the Alexandria database"}, "values": {"unscreened_plasma_energy_of_free_electrons_eV": null, "polarisation_of_plasmon_and_onset": "none, as they are those of the mean ε", "lowest_plasmon_eV": null, "interband_onset_eV": null, "reflectance_percent": {"450 nm": 76, "550 nm": 73, "633 nm": 78, "650 nm": 78}, "permittivity_at_633_nm": {"ε1": -30, "ε2": 45}, "dip_in_reflectance": {"wavelength_nm": 520, "reflectance_percent": 71}, "interband_ε2": {"0.5 eV": 21, "0.75 eV": 41, "1 eV": 60, "1.25 eV": 70, "1.5 eV": 86, "2 eV": 40, "3 eV": 13, "5 eV": 1.8}, "plasmonic_quality_−ε1/ε2_at_633_nm": 0.68, "colour_CIELAB": {"L*": 89, "a*": 4, "b*": -1, "C*": 4}, "sunlight_absorbed_by_an_opaque_piece_percent": 28, "daylight_through_a_10_nm_film_percent": 11, "width_of_hyperbolic_range_eV": 0.0, "absorption_of_a_small_sphere_in_water_um2_per_um3": {"400 to 700 nm": 7.4, "700 to 1350 nm": 1.5}, "mean_interband_ε2_from_800_to_2500_nm": 58}, "ground_state": {"method": "r²SCAN+rVV10", "program": "dft", "energy_above_hull_meV_per_atom": 31, "magnetic_order": "none"}, "notes_on_the_results": {"notes": ["In this method it is a semimetal, whose few free carriers depend on how the Fermi level is smeared. Their plasma energy comes out about 0.4 eV (0.4 across c and 0.3 along c), which is too rough to count as a value, and the plasmon gets none either.", "Up to 8 eV, the mean ε₂ of the transitions between bands has local peaks of 86 at 1.5 eV and 5.7 at 6.9 eV. It is already over 1 at 0.3 eV, the lowest energy that is looked at, so no onset is given.", "At 633 nm, depending on the polarisation, it reflects 77% across c and 80% along c, a contrast of 3 points.", "Between 0.5 and 5 eV, a small sphere of it in water absorbs with its most prominent peak at 4.92 eV, where its cross-section for each volume is 273 μm² per μm³ and ε is −3.2 + 1.9i. The sphere's plasmon needs ε₁ near −3.5 and a small ε₂.", "From 6.17 eV to 6.36 eV, ε₁ is negative for one polarisation and positive for another, and that is the widest of several such stretches. But to count as hyperbolic it has to be larger in size than ε₂ in both, and no such range is 0.05 eV wide. Within that stretch it comes nearest at 6.33 eV, where ε is 0.13 + 5.1i across c and −0.14 + 5.3i along c.", "The remaining notes are on the crystal's structure and ground state.", "The ground state's bands, in r²SCAN+rVV10, touch or overlap only slightly, and that functional can close a real gap."]}, "run_times": {"this_property": ["r²SCAN+rVV10 single point with independent-particle optics (8 atoms, 256 k-points, 66 empty bands): 16 min on 4 vCPUs (AMD EPYC)."]}}